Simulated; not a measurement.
{"formula": "GaAlAs2", "space_group": "P-4m2", "property": "a dopant's or impurity's charge states, levels and formation energy", "of": {"defect": "B on As's site"}, "series": ["Guests on As's site in GaAlAs2 (P-4m2)", "B on As's site in different crystals"], "results": {"r²SCAN": {"method": {"name": "r²SCAN supercell at one k-point, searched from several starting structures in PBEsol, corrected for its size, and set against HSE06's band edges, with the energies of the states that are stable or nearly so from a larger supercell of 96 atoms at four k-points", "program": "VASP 6.6.1 for the supercells and the alignment of the band edges, and our DFT code for the host's permittivities, gap in HSE06 and competing phases, with our own scripts for the search, the relaxations and the size correction", "known_error": "As it's run here, against 16 measured levels of s and p elements on a site (12 in Si or Ge), this method was 0.09 eV off on average, or 7% of the gap (34% at worst), where guessing mid-gap is 31% off. That passed our mark. It gave no value for 2 more. The tests of the method as it's run here weren't blind: the calculation, and our rules for which values count, were refined after results on those cases had been seen, though nothing was fitted to them. Formation energies were checked only for 8 interstitial 3d metals in Si, and were 0.43 eV (16%) from measured ones on average, and mostly too low.", "formation_energies": "They are VASP's, all lowered by 0.02 eV, which is our DFT code's difference from it on single points at a charge of −2, each with its own elements. That is because VASP's PAW files here are lighter."}, "values": {"host_band_gap_in_HSE06_eV": 1.85, "stable_charges": [0, -1, -2], "further_charges_may_be_stable": true, "transition_levels": [{"charges": "0/-1", "above_valence_band_eV": null, "below_conduction_band_eV": null}, {"charges": "-1/-2", "above_valence_band_eV": 0.47, "below_conduction_band_eV": 1.38}], "formation_energy_with_fermi_level_at_valence_band_top_eV": {"0": null, "-1": 3.3, "-2": 3.77}, "formation_energy_with_fermi_level_in_mid_gap_eV": 1.92, "growth_for_these_energies": {"favours_the_defect": "most", "chemical_potentials_from_elements_at_0_K_eV": {"B": -0.09, "As": -0.9}, "in_equilibrium_with": ["elemental Ga", "solid B₆As from the Materials Project", "solid GaAs from the Materials Project"]}, "unpaired_electrons": {"-1": 1, "-2": 0}}, "bader_charges": {"method": "Bader's partition of r²SCAN's density in our DFT code, on VASP's structures and spins, in units of e. They are usually much smaller than formal charges.", "by_the_cell's_charge": {"−1": {"guest": -1.79, "atom_that_it_replaces": -1.45, "nearest_neighbours": [{"element": "Ga", "count": 2, "mean_charge": 0.69, "in_the_perfect_crystal": 0.79}, {"element": "Al", "count": 2, "mean_charge": 2.05, "in_the_perfect_crystal": 2.11}]}, "−2": {"guest": -1.83, "atom_that_it_replaces": -1.45, "nearest_neighbours": [{"element": "Ga", "count": 2, "mean_charge": 0.68, "in_the_perfect_crystal": 0.79}, {"element": "Al", "count": 2, "mean_charge": 2.05, "in_the_perfect_crystal": 2.11}]}}}, "second_code": {"method": "Our DFT code repeated the stable states in r²SCAN as single points on VASP's structures and spins, with its own PAW files and its own energies of the elements. It then searched each for a lower electronic state, with the spin free and the atoms held. The structures, the band edges, any change in a larger supercell and any hydrogen-like estimate are taken from the first calculation, so those aren't checked.", "levels_above_valence_band": {"(−1/−2)": {"VASP_eV": 0.47, "dft_eV": 0.46, "difference_as_percent_of_the_gap": -0.3}}, "formation_energy_from_the_elements_in_mid_gap": {"VASP_eV": 2.75, "dft_eV": 2.73, "difference_as_percent": -0.7}, "search_by_charge": {"−1": "It found no state more than 0.05 eV lower.", "−2": "It found no state more than 0.05 eV lower."}}}, "HSE06": {"method": {"name": "HSE06 supercell at one k-point, with the atoms relaxed from where r²SCAN left them after a search in PBEsol, and corrected for its size, with r²SCAN's changes of energy in a larger supercell of 96 atoms at four k-points", "program": "Our DFT code, after the semilocal runs in VASP 6.6.1, with our own scripts for the search, the relaxations and the size correction", "known_error": "As it's run here, against 18 measured levels of s and p elements on a site (13 in Si or Ge), this method was 0.08 eV off on average, or 9% of the gap (36% at worst), and mostly too high, where guessing mid-gap is 32% off. That passed our mark. The tests of the method as it's run here weren't blind: the calculation, and our rules for which values count, were refined after results on those cases had been seen, though nothing was fitted to them."}, "values": {"host_band_gap_eV": 1.85, "stable_charges": [0, -1, -2], "further_charges_may_be_stable": true, "transition_levels": [{"charges": "0/-1", "above_valence_band_eV": 0.27, "below_conduction_band_eV": 1.57, "doubt": "Its hole may be widely spread, which in so small a cell makes it too deep"}, {"charges": "-1/-2", "above_valence_band_eV": 0.56, "below_conduction_band_eV": 1.29, "doubt": "Its hole may be widely spread, which in so small a cell makes it too deep"}]}}, "DD-RSH-CAM": {"method": {"name": "DD-RSH-CAM supercell at one k-point, with the atoms relaxed from where r²SCAN left them after a search in PBEsol, and corrected for its size, with r²SCAN's changes of energy in a larger supercell of 96 atoms at four k-points", "program": "Our DFT code, after the semilocal runs in VASP 6.6.1, with our own scripts for the search, the relaxations and the size correction", "known_error": "As it's run here, against 16 measured levels of s and p elements on a site (13 in Si or Ge), this method was 0.10 eV off on average, or 10% of the gap (42% at worst), and mostly too high, where guessing mid-gap is 31% off. That passed our mark. It gave no value for 2 more. The tests of the method as it's run here weren't blind: the calculation, and our rules for which values count, were refined after results on those cases had been seen, though nothing was fitted to them."}, "values": {"host_band_gap_eV": 2.01, "stable_charges": [0, -1, -2], "further_charges_may_be_stable": true, "transition_levels": [{"charges": "0/-1", "above_valence_band_eV": 0.37, "below_conduction_band_eV": 1.65, "doubt": "Its hole may be widely spread, which in so small a cell makes it too deep"}, {"charges": "-1/-2", "above_valence_band_eV": 0.66, "below_conduction_band_eV": 1.35, "doubt": "Its hole may be widely spread, which in so small a cell makes it too deep"}]}}}, "agreement": "The functionals r²SCAN, HSE06 and DD-RSH-CAM agree that this defect can turn negative (an acceptor level), and that it is stable at a charge of 0, −1 and −2. A level counts here however deep it is, and needn't dope the crystal. Further charges may be stable in each. Of the levels that can be compared, (−1/−2) differs most: r²SCAN, HSE06 and DD-RSH-CAM put it 25%, 30% and 33% of the way up their gaps, and differ by 8% of the gap. Levels that aren't settled in r²SCAN are left out of this comparison, and may differ more. These results aren't independent: the hybrids start from r²SCAN's structures and spins, or from each other's, and try no other charge, and r²SCAN takes HSE06's band edges.", "formation_energy_from_the_elements_in_mid_gap": {"about": "The guest comes from its element at 0 K, and any atom that it replaces returns to its own, so no compound limits their chemical potentials. The Fermi level is in the middle of HSE06's gap, and each method has its own lowest charge there. The elements have r²SCAN's structures and magnetic orders in each method, but for weak moments and moves worth under 0.05 eV, and any change that r²SCAN found in a larger supercell is added in each. Unless it's noted otherwise, the r²SCAN and rev-vdW-DF2 values are VASP's, shifted by our DFT code's difference from it on single points in r²SCAN. The HSE06 value comes from the same code and supercells as its levels, with no dispersion forces. The rev-vdW-DF2 value comes from single points in VASP on r²SCAN's structures and spins, at each charge within 0.5 eV of the lowest in r²SCAN. HSE06's and rev-vdW-DF2's formation energies haven't been checked against measurements.", "r²SCAN": {"program": "VASP, shifted towards our DFT code", "charge": -2, "energy_eV": 2.73}, "HSE06": {"program": "our DFT code", "charge": -2, "energy_eV": 2.83, "by_charge_with_fermi_level_at_valence_band_top_eV": {"0": 3.84, "−1": 4.12, "−2": 4.67}}, "rev-vdW-DF2": {"program": "VASP, shifted towards our DFT code", "charge": -2, "energy_eV": 2.25}, "agreement": {"on_the_sign": "they agree", "spread_eV": 0.58, "spread_as_percent_of_the_mean_size": 22}}, "explaining_quantities": {"about": "These are for the first supercell, and the charges that came out stable, except those whose energy is only an estimate. Each functional relaxes from the last one's structure, and stops once it's predicted to gain under 8 meV more (16 in r²SCAN, after its first step), so distances may be a few hundredths of an Å off its own minimum, or still the last one's. One k-point can split bonds that should be equal, by as much as 6% for a soft centre in a narrow gap, and so a splitting of that size doesn't show a real distortion. A guest's move off its site may be false too. Orbitals are Kohn–Sham ones at the supercell's one k-point, which misses the band edges, and count from that functional's own valence-band top with no correction for the cell's charge, so they aren't transition levels. The nearest atoms needn't all be bonded.", "host_band_edges_on_r²SCAN's_structure_with_the_mean_potentials_aligned": {"r²SCAN": {"valence_band_top_eV": 0.0, "conduction_band_bottom_eV": 1.45}, "HSE06": {"valence_band_top_eV": -0.2, "conduction_band_bottom_eV": 1.65}}, "host_static_permittivity_in_r²SCAN_principal_values": [11.8, 11.8, 11.8], "r²SCAN": {"moments_and_shares": "within VASP's atomic spheres", "nearest_atoms_of_the_replaced_atom_Å": {"Al": [2.45, 2.45], "Ga": [2.46, 2.46]}, "by_charge": {"-1": {"nearest_atoms_Å": {"Al": [2.1, 2.1], "Ga": [2.1, 2.11]}, "guest_off_its_site_Å": 0.04, "largest_move_of_a_host_atom_Å": 0.38, "the_cell's_moment_μB": 1, "moment_on_the_guest_μB": 0.07, "highest_filled_orbital": {"eV": 0.05, "percent_on_the_guest": 6}, "lowest_empty_orbital": {"eV": 0.21, "percent_on_the_guest": 8}}, "-2": {"nearest_atoms_Å": {"Ga": [2.08, 2.08], "Al": [2.1, 2.1]}, "guest_off_its_site_Å": 0.01, "largest_move_of_a_host_atom_Å": 0.39, "the_cell's_moment_μB": 0, "highest_filled_orbital": {"eV": 0.11, "percent_on_the_guest": 7}, "lowest_empty_orbital": {"eV": 2.19, "percent_on_the_guest": 0}}}}, "HSE06": {"moments_and_shares": "Hirshfeld's and Voronoi's, in our DFT code", "nearest_atoms_of_the_replaced_atom_Å": {"Al": [2.45, 2.45], "Ga": [2.46, 2.46]}, "by_charge": {"0": {"nearest_atoms_Å": {"Al": [2.09, 2.09], "Ga": [2.13, 2.13]}, "guest_off_its_site_Å": 0.06, "largest_move_of_a_host_atom_Å": 0.37, "the_cell's_moment_μB": 0, "highest_filled_orbital": {"eV": -0.21, "percent_on_the_guest": 12}, "lowest_empty_orbital": {"eV": 0.34, "percent_on_the_guest": 9}}, "-1": {"nearest_atoms_Å": {"Al": [2.1, 2.1], "Ga": [2.11, 2.11]}, "guest_off_its_site_Å": 0.05, "largest_move_of_a_host_atom_Å": 0.38, "the_cell's_moment_μB": 1, "moment_on_the_guest_μB": 0.12, "highest_filled_orbital": {"eV": 0.01, "percent_on_the_guest": 6}, "lowest_empty_orbital": {"eV": 0.41, "percent_on_the_guest": 11}}, "-2": {"nearest_atoms_Å": {"Ga": [2.08, 2.08], "Al": [2.1, 2.1]}, "guest_off_its_site_Å": 0.02, "largest_move_of_a_host_atom_Å": 0.39, "the_cell's_moment_μB": 0, "highest_filled_orbital": {"eV": 0.07, "percent_on_the_guest": 7}, "lowest_empty_orbital": {"eV": 2.54, "percent_on_the_guest": 1}}}}, "DD-RSH-CAM": {"moments_and_shares": "Hirshfeld's and Voronoi's, in our DFT code", "nearest_atoms_of_the_replaced_atom_Å": {"Al": [2.45, 2.45], "Ga": [2.46, 2.46]}, "by_charge": {"0": {"nearest_atoms_Å": {"Al": [2.09, 2.09], "Ga": [2.13, 2.13]}, "guest_off_its_site_Å": 0.07, "largest_move_of_a_host_atom_Å": 0.38, "the_cell's_moment_μB": 0, "highest_filled_orbital": {"eV": -0.2, "percent_on_the_guest": 12}, "lowest_empty_orbital": {"eV": 0.5, "percent_on_the_guest": 9}}, "-1": {"nearest_atoms_Å": {"Al": [2.09, 2.1], "Ga": [2.11, 2.12]}, "guest_off_its_site_Å": 0.05, "largest_move_of_a_host_atom_Å": 0.38, "the_cell's_moment_μB": 1, "moment_on_the_guest_μB": 0.12, "highest_filled_orbital": {"eV": 0.02, "percent_on_the_guest": 6}, "lowest_empty_orbital": {"eV": 0.57, "percent_on_the_guest": 12}}, "-2": {"nearest_atoms_Å": {"Ga": [2.08, 2.08], "Al": [2.09, 2.09]}, "guest_off_its_site_Å": 0.02, "largest_move_of_a_host_atom_Å": 0.4, "the_cell's_moment_μB": 0, "highest_filled_orbital": {"eV": 0.09, "percent_on_the_guest": 8}, "lowest_empty_orbital": {"eV": 2.62, "percent_on_the_guest": 1}}}}}, "structure": {"host": {"relaxed_in": "r²SCAN", "relaxed_by": "our DFT code", "cell": {"a": 4.014, "c": 5.669}, "sites": [["Ga", "1a", 0, 0, 0], ["Al", "1c", 0.5, 0.5, 0.5], ["As", "2g", 0, 0.5, 0.2507]], "starting_structure": "an ordered model of a disordered alloy, made by putting other elements into a structure from the Materials Project or the Crystallography Open Database and relaxing it with the learned potential PET-OMat"}, "defect_in_r²SCAN": {"supercell_vectors_Å": [[-4.014, -8.028, -5.669], [4.014, -8.028, 5.669], [-8.028, 4.014, 5.669]], "the_16_nearest_atoms_from_the_guest_by_charge_Å": {"-1": [["Al", -1.73, 0.0, 1.18], ["Al", 1.74, -0.01, 1.17], ["Ga", 0.0, 1.68, -1.26], ["Ga", 0.01, -1.69, -1.26], ["As", 1.99, 1.97, 2.74], ["As", -1.99, -1.96, 2.74], ["As", 2.0, -1.97, 2.74], ["As", -2.0, 1.96, 2.75], ["As", 0.01, 3.96, -0.04], ["As", 3.96, -0.01, -0.02], ["As", 0.0, -3.96, -0.05], ["As", -3.96, 0.0, 0.01], ["As", -1.96, -1.98, -2.83], ["As", -1.96, 1.99, -2.84], ["As", 1.96, 1.99, -2.84], ["As", 1.96, -1.99, -2.84]], "-2": [["Ga", 0.01, -1.7, -1.2], ["Ga", 0.0, 1.7, -1.19], ["Al", 1.72, 0.0, 1.2], ["Al", -1.72, 0.01, 1.2], ["As", 1.99, -1.97, 2.75], ["As", -2.0, -1.96, 2.76], ["As", 1.99, 1.97, 2.75], ["As", -2.0, 1.97, 2.76], ["As", 3.95, -0.01, -0.01], ["As", -1.95, -1.98, -2.82], ["As", -3.96, 0.01, 0.03], ["As", 0.0, -3.97, -0.04], ["As", -1.95, 2.0, -2.82], ["As", 1.95, -1.99, -2.83], ["As", 0.0, 3.97, -0.03], ["As", 1.95, 2.0, -2.82]]}}}, "notes": {"on all the methods": ["Charges from 0 to −2 were calculated, in a supercell of 48 atoms whose images lie 10.6 Å apart. There, at one mean-value k-point, away from Γ, VASP relaxed 25 defect structures with PBEsol, and then, with r²SCAN, the best at each charge that the defect held. A relaxation stops, often at its first step in the second functional, once it is predicted to gain under 4 meV more in the first or 8 meV in the second (16 after its first step), and that gain is counted. One that runs out of steps may have up to 50 meV left. The size correction (after Kumagai and Oba) uses a static permittivity of 11.8. Of the structures in PBEsol, 8 began from random distortions, at charges of −1 and −2. Where PBEsol left other forms near the best there, the lowest few were relaxed in r²SCAN too. Last, three in PBEsol began from the best structure of a nearby charge. That stage found no clearly lower state that is counted.", "Only the nearest neighbours are listed, so longer bonds may be left out.", "Every value leaves out spin–orbit coupling, which in r²SCAN narrows the host's gap by 0.10 eV (7%).", "The host was relaxed with its symmetry kept. On a coarser k-mesh that both codes took, VASP's gap with the supercell's PAW files differs from our DFT code's in HSE06 by −0.003 eV (−0.2%), and in DD-RSH-CAM by −0.003 eV (−0.2%).", "DD-RSH-CAM's share of exact exchange comes from the electronic permittivity in r²SCAN, and wasn't made self-consistent. Fitted to the screening in the random-phase approximation on r²SCAN's bands, its inverse range is 1.20 Å⁻¹.", "The search can still miss a lower structure. In 91 settled defects of a random sample, twelve further random starting structures at each charge that they held lowered the least energy at some Fermi level by over 0.1 eV in 11, in r²SCAN's first supercell. The median of those falls was 0.4 eV (17% of the gap), and the largest 1.9 eV. Counting unstable charges too, 27 of 424 states fell by over 0.1 eV. This record's values include no such further random structures.", "To scale any error here, 0.1 eV is 5.4% of this crystal's gap in HSE06. The tests and other runs of ours that the methods' notes cite mostly used earlier builds of the programs."], "on r²SCAN": ["Aligned by the mean electrostatic potential, HSE06's valence-band top lies 0.20 eV below r²SCAN's, and its conduction-band bottom 0.19 eV above r²SCAN's, whose gap is 1.45 eV with the supercell's settings. Unless it is said below, a deep level stays put while those edges move, so its depth changes by that edge's shift.", "With r²SCAN, VASP also relaxed the states that are stable or nearly so in a larger supercell, of 96 atoms whose images lie 13.9 Å apart, and corrected them likewise. That changed their energies by −0.06 eV at −1 and −0.05 eV at −2. In that cell they and the perfect crystal were last relaxed with four k-points in place of one, which by itself changed their energies by up to 0.01 eV, except that a state with a trapped or a widely spread carrier kept one, and takes that change from a state without it. The results include those changes, while the structures and the relaxation that follows a capture are the first cell's. Any other charge takes the change of the nearest one that was repeated. Counting from the valence-band top, the first cell alone gave (0/−1) not settled; (−1/−2) at 0.47 eV.", "The level (0/−1) isn't given: a further hole may well be held like the one before it, but this method can't show how deeply. It isn't known whether the defect can turn positive. At a charge of −1 the hole has a wide orbital made of the band's own states, so that hole's energy is counted from the valence-band top, and moves with it from r²SCAN to HSE06.", "At a charge of −2, it has 2 Ga at 2.08 Å and 2 Al at 2.10 Å, where As had 2 Al at 2.45 Å and 2 Ga at 2.46 Å. At a charge of −1, with one unpaired electron and 36% of the atoms' spin on one B, three As and one Ga, it has 2 Ga at 2.10 Å and 2 Al at 2.10 Å, where As had 2 Al at 2.45 Å and 2 Ga at 2.46 Å.", "These energies put the crystal 4 meV per atom above its competing phases of other formulas, which is within the functional's error, so it is taken as level with them, which narrows the chemical potentials' range or fixes them.", "The following capture's numbers are only for information, and aren't settled, since a carrier has a wide orbital, which so small a cell confines. At a charge of −1 the defect can capture an electron from the conduction-band bottom, which frees 1.38 eV. The atoms then move, by 0.7 amu^½ Å in mass-weighted distance, and give 0.08 eV to phonons, so the emission peaks at 1.30 eV. Of that relaxation, 0.03 eV is the correction for the cell's size, mostly for the ions' polarisation beyond it. The motion and its forces are only those within the cell. They relax too little within the cell for the phonons' energy to be told from noise, but by a classical estimate the band is 0.15 eV wide at half its height at 300 K. As it came, that energy is 39 meV, for a Huang–Rhys factor of 2.0, which is only for information. The two states' parabolas cross 5.3 eV up, which is the classical barrier to capture without light. Any error in HSE06's gap passes into these energies.", "These further numbers aren't settled. By r²SCAN's own states, at 0, −1 and −2, (0/−1) lies 0.94 eV inside the valence band. A carrier in a wide orbital is counted from its band edge there, and moves with it from r²SCAN to HSE06. The energy of so spread a hole depends on the cell. At its one k-point, the perfect crystal's highest filled level lies 0.13 eV below the valence-band top.", "These numbers aren't settled, and are only for information. With the Fermi level at the valence-band top, the formation energy came out at 3.26 eV or less at a charge of 0. A bound isn't a run's energy, but that of the next charge with a weakly bound carrier added.", "The chemical potentials rest on energies at 0 K in r²SCAN, by our DFT code, of the elements, the host and any competing phases, each relaxed within its symmetry and searched for lower magnetic states in small cells. Those phases were picked from lists of known and predicted crystals by earlier calculations and learned potentials' estimates, so one may have been missed. Unmeasured cells that seem to be only the host with a little of the guest weren't counted."], "on HSE06": ["Our DFT code then relaxed the perfect cell and four of the defect's structures in HSE06, on the same lattice. The perfect cell's atoms hardly moved. The valence-band top and the gap of 1.85 eV are HSE06's by our DFT code for the crystal's own cell, whose atoms were relaxed likewise, but on a k-mesh and with its symmetry kept. That hardly changed the gap.", "A carrier is widely spread in the hybrid. In so small a cell such a hole's exchange with itself and the size correction tend to make its level too deep, and it may really be shallow.", "At each structure's end our DFT code searched for a lower electronic state, with the net spin free. The atoms were held in that search, so it can miss a state that is lower only once they have moved. For the states that count it found none more than 0.03 eV lower.", "With r²SCAN, VASP also relaxed the states that are stable or nearly so in a larger supercell, of 96 atoms whose images lie 13.9 Å apart, and corrected them likewise. That changed their energies by −0.06 eV at −1 and −0.05 eV at −2. In that cell they and the perfect crystal were last relaxed with four k-points in place of one, which by itself changed their energies by up to 0.01 eV, except that a state with a trapped or a widely spread carrier kept one, and takes that change from a state without it. HSE06 wasn't run in that cell, and its energies at those charges are given the same changes. Any other charge takes the change of the nearest one that was repeated.", "As the Fermi level rises through the gap, the defect's charge goes from 0 to −1, then −2. (0/−1) lies 0.27 eV above the valence-band top and 1.57 eV below the conduction-band bottom. (−1/−2) lies 0.56 eV above the valence-band top and 1.29 eV below the conduction-band bottom. No positive state was found to be stable in the gap.", "Counting from the valence-band top, the study from r²SCAN's energies, in the same gap, has (0/−1) not settled; (−1/−2) at 0.47 eV.", "At a charge of −2, it has 2 Ga at 2.08 Å and 2 Al at 2.10 Å, where As had 2 Al at 2.45 Å and 2 Ga at 2.46 Å. At a charge of −1, with one unpaired electron and 37% of the atoms' spin on one B, two As and two Ga, it has 2 Al at 2.10 Å and 2 Ga at 2.11 Å, where As had 2 Al at 2.45 Å and 2 Ga at 2.46 Å. At a charge of 0, it has 2 Al at 2.09 Å and 2 Ga at 2.13 Å, where As had 2 Al at 2.45 Å and 2 Ga at 2.46 Å.", "The defect's own relaxation in HSE06 gained 0.01 eV at 0, 0.01 eV at −1 and 0.00 eV at −2. At a charge of 0 and −1 a carrier has a wide orbital, which in so small a cell gains up to 0.12 eV too much by exchange with itself, so it may be bound that much less.", "The following capture's numbers are only for information, and aren't settled, since a carrier has a wide orbital, which so small a cell confines. At a charge of −1 the defect can capture an electron from the conduction-band bottom, which frees 1.29 eV. The atoms then move, by 0.9 amu^½ Å in mass-weighted distance, and give 0.10 eV to phonons, so the emission peaks at 1.19 eV. Of that relaxation, 0.04 eV is the correction for the cell's size, mostly for the ions' polarisation beyond it. The motion and its forces are only those within the cell. They relax too little within the cell for the phonons' energy to be told from noise, but by a classical estimate the band is 0.17 eV wide at half its height at 300 K. As it came, that energy is 39 meV, for a Huang–Rhys factor of 2.4, which is only for information. The two states' parabolas cross 3.7 eV up, which is the classical barrier to capture without light. Any error in HSE06's gap passes into these energies.", "No run was made at a positive charge, since the search stops where PBEsol shows no level of the defect's own for more holes, so such a state isn't ruled out."], "on DD-RSH-CAM": ["Our DFT code then relaxed the perfect cell and four of the defect's structures in DD-RSH-CAM, on the same lattice. The perfect cell's atoms moved by up to 0.01 Å, which gained 0.01 eV, and the defect's structures were given the same moves beforehand. The valence-band top and the gap of 2.01 eV are DD-RSH-CAM's by our DFT code for the crystal's own cell, whose atoms were relaxed likewise, but on a k-mesh and with its symmetry kept. That narrowed the gap by 0.01 eV. DD-RSH-CAM's share of exact exchange falls from 100% at short range to 10% at long range, which is the inverse of the crystal's electronic permittivity, and is half way between at 0.4 Å.", "A carrier is widely spread in the hybrid. In so small a cell such a hole's exchange with itself and the size correction tend to make its level too deep, and it may really be shallow.", "At each structure's end our DFT code searched for a lower electronic state, with the net spin free. The atoms were held in that search, so it can miss a state that is lower only once they have moved. For the states that count it found none more than 0.03 eV lower.", "With r²SCAN, VASP also relaxed the states that are stable or nearly so in a larger supercell, of 96 atoms whose images lie 13.9 Å apart, and corrected them likewise. That changed their energies by −0.06 eV at −1 and −0.05 eV at −2. In that cell they and the perfect crystal were last relaxed with four k-points in place of one, which by itself changed their energies by up to 0.01 eV, except that a state with a trapped or a widely spread carrier kept one, and takes that change from a state without it. DD-RSH-CAM wasn't run in that cell, and its energies at those charges are given the same changes. Any other charge takes the change of the nearest one that was repeated.", "As the Fermi level rises through the gap, the defect's charge goes from 0 to −1, then −2. (0/−1) lies 0.37 eV above the valence-band top and 1.65 eV below the conduction-band bottom. (−1/−2) lies 0.66 eV above the valence-band top and 1.35 eV below the conduction-band bottom. No positive state was found to be stable in the gap.", "Counting from the valence-band top, the study from r²SCAN's energies, in HSE06's gap of 1.8 eV, has (0/−1) not settled; (−1/−2) at 0.47 eV. That puts (−1/−2) 1.38 eV below HSE06's conduction-band bottom.", "At a charge of −2, it has 2 Ga at 2.08 Å and 2 Al at 2.09 Å, where As had 2 Al at 2.45 Å and 2 Ga at 2.46 Å. At a charge of −1, with one unpaired electron and 38% of the atoms' spin on one B, two As and two Ga, it has 2 Al at 2.09 Å and 2 Ga at 2.11 Å, where As had 2 Al at 2.45 Å and 2 Ga at 2.46 Å. At a charge of 0, it has 2 Al at 2.09 Å and 2 Ga at 2.13 Å, where As had 2 Al at 2.45 Å and 2 Ga at 2.46 Å.", "The defect's own relaxation in DD-RSH-CAM gained 0.02 eV at 0, 0.01 eV at −1 and 0.01 eV at −2. At a charge of 0 and −1 a carrier has a wide orbital, which in so small a cell gains up to 0.19 eV too much by exchange with itself, so it may be bound that much less.", "The following capture's numbers are only for information, and aren't settled, since a carrier has a wide orbital, which so small a cell confines. At a charge of −1 the defect can capture an electron from the conduction-band bottom, which frees 1.35 eV. The atoms then move, by 1.0 amu^½ Å in mass-weighted distance, and give 0.10 eV to phonons, so the emission peaks at 1.26 eV. Of that relaxation, 0.04 eV is the correction for the cell's size, mostly for the ions' polarisation beyond it. The motion and its forces are only those within the cell. They relax too little within the cell for the phonons' energy to be told from noise, but by a classical estimate the band is 0.17 eV wide at half its height at 300 K. As it came, that energy is 38 meV, for a Huang–Rhys factor of 2.6, which is only for information. The two states' parabolas cross 4.1 eV up, which is the classical barrier to capture without light. Any error in DD-RSH-CAM's gap passes into these energies.", "No run was made at a positive charge, since the search stops where PBEsol shows no level of the defect's own for more holes, so such a state isn't ruled out."]}, "run_times": ["HSE06 single point, with a search for lower states, in our DFT code, 2 runs (48 atoms): 57 to 164 s each on 8 vCPUs (AMD EPYC, Intel Xeon).", "HSE06 relaxation, with a search for lower states, in our DFT code, 5 runs (48 atoms): 97 to 884 s each on 8 vCPUs (AMD EPYC, Intel Xeon).", "HSE06 band edges of the host in our DFT code (4 atoms): 5 s on 16 vCPUs (AMD EPYC).", "HSE06 relaxation of the host's own cell in our DFT code (4 atoms): 9 s on 8 vCPUs (AMD EPYC).", "HSE06 band edges of the host in our DFT code (4 atoms): 15 s on 8 vCPUs (Intel Xeon).", "DD-RSH-CAM single point, with a search for lower states, in our DFT code, 2 runs (48 atoms): 97 to 206 s each on 8 vCPUs (Intel Xeon).", "DD-RSH-CAM relaxation, with a search for lower states, in our DFT code, 5 runs (48 atoms): 151 to 1,073 s each on 8 vCPUs (AMD EPYC, Intel Xeon).", "DD-RSH-CAM band edges of the host in our DFT code (4 atoms): 6 s on 16 vCPUs (AMD EPYC).", "DD-RSH-CAM relaxation of the host's own cell in our DFT code (4 atoms): 11 s on 8 vCPUs (AMD EPYC).", "DD-RSH-CAM band edges of the host in our DFT code (4 atoms): 22 s on 8 vCPUs (Intel Xeon).", "HSE06 single point of a reference in our DFT code, 2 runs (2 to 12 atoms): 18 to 28 s each on 8 vCPUs (AMD EPYC).", "r²SCAN single point, with a search for lower states, in our DFT code, 3 runs (48 atoms): 29 to 66 s each on 8 vCPUs (AMD EPYC).", "r²SCAN single point of a reference in our DFT code, 2 runs (2 to 12 atoms): 3 to 5 s each on 8 vCPUs (AMD EPYC)."]}